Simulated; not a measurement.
{"formula": "Ag2CO3", "space_group": "P2_1/m", "property": "Seebeck coefficient against doping and temperature", "of": {"carriers": "electrons"}, "method": {"name": "Boltzmann equation at a constant relaxation time, on r²SCAN's bands with spin–orbit coupling", "program": "The DFT code and BoltzTraP2 26.3.1", "known_error": "In our tests on 18 doped crystals with gaps under 1 eV in r²SCAN, it missed 76 measured coefficients by 24 μV/K in the median, and nine in ten by under 100. Our checks add no k-points between the lines that a note describes, so a value can occasionally be off by several times what they show, above all where many bands cross near an edge, as in a supercell."}, "notes": ["Each mass is that of one parabolic band with as many electrons and the same conductivity or Seebeck coefficient. Those are of the electrons alone, and count the undoped crystal's own among them.", "The values without an axis are for grains of all orientations side by side. In so low a symmetry the axes are the conductivity's principal ones, which are found anew at each doping and temperature.", "While one sign of carrier conducts, the coefficient depends on how the relaxation time changes with energy, and not on its length. The second set of values has scattering in proportion to the density of states, which in doped crystals missed measurements by more, nearly always falling short, and sometimes had the wrong sign.", "The highest power factor is sought among the dopings of 10¹⁷ to 10²¹ per cm³ that give the coefficient the carriers' own sign, and leave the Fermi level within 0.5 eV of the gap.", "Doping only moves the Fermi level in the static crystal's bands, which is crude at 10²¹ per cm³. Phonon drag and polarons are left out, and whether the crystal can be so doped or so heated isn't calculated.", "The remaining notes are on the crystal's structure and ground state.", "r²SCAN puts Cu's and Ag's filled d levels too high, so such a compound's gap is typically 0.8 to 1.5 eV too narrow, and can close."], "caution": "Some of these results are doubtful; see the notes after them.", "structure": {"cell": {"a": 3.181, "b": 9.642, "c": 4.904, "beta": 93.62}, "sites": [["Ag", "4f", 0.236, 0.0716, 0.2007], ["C", "2e", 0.797, 0.25, 0.7148], ["O", "2e", 0.9738, 0.25, 0.9603], ["O", "4f", 0.2906, 0.6348, 0.4068]], "relaxed_in": "r²SCAN", "starting_structure": "a measured one from the Crystallography Open Database"}, "values": {"net_doping_per_cm3": [1e+18, 1e+19, 1e+20, 1e+21], "seebeck_coefficient_microvolt_per_K": {"300 K": [-479, -284, -112, -26], "600 K": [-563, -370, -182, -51], "900 K": [-261, -404, -228, -75]}, "seebeck_coefficient_with_scattering_by_density_of_states_microvolt_per_K": {"300 K": [-436, -243, -82, -15], "600 K": [-523, -327, -145, -30], "900 K": [-453, -373, -187, -46]}, "seebeck_coefficient_by_axis_microvolt_per_K": {"best conducting": {"300 K": [-478, -282, null, -25], "600 K": [-561, -367, -179, -49], "900 K": [-300, -403, -225, -72]}, "second": {"300 K": [-481, -286, -114, -27], "600 K": [-564, -373, -185, -52], "900 K": [-92, -396, -231, -75]}, "third": {"300 K": [null, null, null, -29], "600 K": [null, null, null, -58], "900 K": [null, null, null, -85]}}, "conductivity_over_relaxation_time_1e18_per_ohm_m_s": {"300 K": [0.038, null, null, 35], "600 K": [0.038, 0.38, 3.7, 34], "900 K": [0.098, 0.38, 3.7, 34]}, "conductivity_over_relaxation_time_by_axis_1e18_per_ohm_m_s": {"best conducting": {"300 K": [0.071, 0.71, null, 60], "600 K": [0.069, 0.69, 6.8, 59], "900 K": [0.17, 0.69, 6.6, 58]}, "second": {"300 K": [0.029, 0.29, 2.9, 28], "600 K": [0.029, 0.29, 2.9, 28], "900 K": [0.091, 0.3, 2.9, 28]}, "third": {"300 K": [null, null, null, 16], "600 K": [null, null, null, 16], "900 K": [null, null, null, 16]}}, "undoped_seebeck_coefficient_microvolt_per_K": {"600 K": -160, "900 K": -110}, "undoped_seebeck_coefficient_with_scattering_by_density_of_states_microvolt_per_K": {"600 K": -622, "900 K": -429}, "undoped_seebeck_coefficient_by_axis_microvolt_per_K": {"best conducting": {"600 K": -245, "900 K": -163}, "second": {"600 K": 136, "900 K": 97}, "third": {"600 K": null, "900 K": null}}, "undoped_conductivity_over_relaxation_time_1e18_per_ohm_m_s": {"600 K": 0.0035, "900 K": 0.085}, "undoped_conductivity_over_relaxation_time_by_axis_1e18_per_ohm_m_s": {"best conducting": {"600 K": 0.0059, "900 K": 0.14}, "second": {"600 K": 0.0036, "900 K": 0.087}, "third": {"600 K": null, "900 K": null}}, "undoped_carriers_of_each_sign_per_cm3": {"600 K": 5.9e+16, "900 K": 1.5e+18}, "fermi_level_above_the_conduction_band_bottom_eV": {"300 K": [-0.08, -0.02, 0.08, 0.4], "600 K": [-0.21, -0.09, 0.05, 0.39], "900 K": [-0.31, -0.18, 0.01, 0.38]}, "conductivity_mass_in_electron_masses": {"300 K": [0.74, null, null, 0.81], "600 K": [0.75, 0.75, 0.76, 0.82], "900 K": [0.76, 0.76, 0.77, 0.83]}, "seebeck_mass_in_electron_masses": {"300 K": [0.89, 0.89, 0.89, 0.87], "600 K": [0.89, 0.89, 0.88, 0.86], "900 K": [0.88, 0.88, 0.88, 0.86]}, "highest_power_factor_over_relaxation_time_1e10_W_per_m_K2_s": {"300 K": null, "600 K": 13, "900 K": 23}, "doping_at_that_power_factor_per_cm3": {"300 K": null, "600 K": 2e+20, "900 K": 3e+20}, "seebeck_coefficient_at_that_power_factor_microvolt_per_K": {"300 K": null, "600 K": -135, "900 K": -139}, "gap_of_these_bands_eV": 0.81}, "ground_state": {"method": "r²SCAN", "program": "dft", "energy_above_hull_meV_per_atom": 0, "magnetic_order": "none"}, "notes_on_the_results": {"notes": ["The undoped crystal's own electrons and holes change the coefficient by 10 μV/K or more up to 10¹⁹ per cm³ at 900 K, and the second set's often at heavier doping and lower temperature too. Those values hang on the gap, and on giving electrons and holes the same relaxation time. r²SCAN usually makes a gap too narrow. HSE06 gives these bands a gap of 1.87 eV.", "The bands have a gap of 0.81 eV, against a gap of 0.81 eV without spin–orbit coupling.", "Within 0.3 eV of their bottom, the conduction bands have minima at Γ (one valley).", "The sums count the calculated bands' states within 1.2 eV of the band edges, with BoltzTraP2's limit on the Fermi function's argument (fd._FD_XMAX) set to 60. For the second set, our script finds the mean squared velocity at each energy in bins of 0.005 meV, on up to eight randomly shifted k-meshes.", "BoltzTraP2 interpolated the bands from 1,357 k-points that symmetry leaves distinct, and misses further points near the edges by about 1 meV. The crystal's lattice planes lie up to 9.6 Å apart, so each k-point near a band edge was put on a line of 12 across the zone, at right angles to those planes. As a check, the sums were repeated with lines of half as many, and with a Fourier series that is smoother from one line to the next, each time with other random shifts. That changes the given tables of Seebeck coefficients and conductivities by 5% or less, with a coefficient's size taken as at least 86 μV/K and at most 500. Any that it changes by over 5%, or doesn't give, is null, as is an axis's coefficient wherever its conductivity is. So is any mass or power factor that rests on one, or itself changes by over 10%, or whose best doping isn't settled.", "The undoped values hang on the gap, and the coefficient above all on the assumption that electrons and holes have the same relaxation time. At 600 K they hold only for a perfect crystal, since a real one's defects can outnumber so few carriers. At 300 K so few carriers cross the gap that they aren't given."]}, "run_times": {"this_property": ["r²SCAN+SOC single point with band energies, 7 runs (12 atoms, 135 k-points): from 48 s (bands at 127 k-points) to 3.8 min (bands at 224 k-points) on 16 vCPUs, summing to 18 min.", "BoltzTraP2, band interpolation and Boltzmann transport, 3 runs (12 atoms, 6 bands): from 14 s (906 irreducible k-points) to 20 s (1,357 irreducible k-points) on 4 vCPUs (AMD EPYC), summing to 52 s.", "BoltzTraP2, band interpolation and search for valleys (12 atoms, 6 bands, 470 irreducible k-points): 3 s on 4 vCPUs (AMD EPYC).", "Together these used 4.8 vCPU-hours."]}}